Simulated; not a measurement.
{"series": "The ions of IrCp(CO)L (L neutral), in the gas", "what_changes": "the ligand L", "about": "These values are gathered from the members' own records, and the series may have further members that aren't given here. A pair of members is compared in the methods that have both. The methods disagree on it if two put it in opposite orders, each by more than any stated margin, and it's otherwise too close to tell if one is within that margin. Signs are counted likewise. A percentage is null where the mean size is within the margin. Agreement between methods doesn't show that they're right.", "quantities": [{"quantity": "the vertical ionisation energy, in eV", "methods_and_checks": ["Single points in PySCF, in a triple-zeta basis with diffuse functions (quadruple zeta for CCSD(T)), on ωB97X-D3(BJ) structures, with a shared spin–orbit shift and, unless the value is vertical, zero-point energy. A member may never have been made. The check that follows covers only the members that are marked as within it. On 24 measured vertical ionisation energies of transition metals' compounds (d⁰ and d¹⁰ halides and oxides, metallocenes and two carbonyls), ωB97M-V is off by a mean of 0.22 eV (2.3%), which passes the limit of 5% that was set beforehand, as do its trends."], "members": [{"member": "IrCp(C2H4)(CO) (L = C2H4, ethylene)", "ωB97M-V": 7.59, "PBE0-D3(BJ)": 7.54, "r²SCAN-D4": 7.49, "B2GP-PLYP-D3(BJ)": 7.61}, {"member": "IrCp(vtms)(CO) (L = vtms, vinyltrimethylsilane)", "ωB97M-V": 7.51, "PBE0-D3(BJ)": 7.42, "r²SCAN-D4": 7.37, "B2GP-PLYP-D3(BJ)": 7.53}, {"member": "IrCp(C2Me2)(CO) (L = C2Me2, 2-butyne)", "ωB97M-V": 7.36, "PBE0-D3(BJ)": 7.28, "r²SCAN-D4": 7.19, "B2GP-PLYP-D3(BJ)": 7.36}, {"member": "IrCp(CO)(N2) (L = N2, dinitrogen)", "ωB97M-V": 7.18, "PBE0-D3(BJ)": 7.23, "r²SCAN-D4": 7.25, "B2GP-PLYP-D3(BJ)": 7.3}, {"member": "IrCp(CO)(CNMe) (L = CNMe, methyl isocyanide)", "ωB97M-V": 6.74, "PBE0-D3(BJ)": 6.72, "r²SCAN-D4": 6.7, "B2GP-PLYP-D3(BJ)": 6.82}, {"member": "IrCp(CO)(PF3) (L = PF3, trifluorophosphine)", "ωB97M-V": 7.79, "PBE0-D3(BJ)": 7.74, "r²SCAN-D4": 7.67, "B2GP-PLYP-D3(BJ)": 7.84}, {"member": "IrCp(CO)(PH3) (L = PH3, phosphine)", "ωB97M-V": 6.96, "PBE0-D3(BJ)": 6.91, "r²SCAN-D4": 6.88, "B2GP-PLYP-D3(BJ)": 7.02}, {"member": "IrCp(CO)(PMe3) (L = PMe3, trimethylphosphine)", "ωB97M-V": 6.58, "PBE0-D3(BJ)": 6.51, "r²SCAN-D4": 6.48, "B2GP-PLYP-D3(BJ)": 6.66}, {"member": "IrCp(CO)(NH3) (L = NH3, ammine)", "ωB97M-V": 6.21, "PBE0-D3(BJ)": 6.17, "r²SCAN-D4": 6.13, "B2GP-PLYP-D3(BJ)": 6.29}, {"member": "IrCp(CO)(NMe3) (L = NMe3, trimethylamine)", "ωB97M-V": 6.09, "PBE0-D3(BJ)": 6.04, "r²SCAN-D4": 6.0, "B2GP-PLYP-D3(BJ)": 6.17}, {"member": "IrCp(CO)(py) (L = py, pyridine)", "ωB97M-V": 6.0, "PBE0-D3(BJ)": 6.01, "r²SCAN-D4": 6.02, "B2GP-PLYP-D3(BJ)": 6.11}, {"member": "IrCp(CO)(NCMe) (L = NCMe, acetonitrile)", "note": "IrCp(CO)(NCMe) has 1 further Ir–C contact at a bonding distance (2.06 Å).", "ωB97M-V": 7.44, "PBE0-D3(BJ)": 7.4, "r²SCAN-D4": 7.36, "B2GP-PLYP-D3(BJ)": 7.49}, {"member": "IrCp(CO)(OH2) (L = OH2, aqua)", "ωB97M-V": 6.43, "PBE0-D3(BJ)": 6.38, "r²SCAN-D4": 6.34, "B2GP-PLYP-D3(BJ)": 6.49}, {"member": "IrCp(CO)(thf) (L = thf, tetrahydrofuran)", "ωB97M-V": 6.11, "PBE0-D3(BJ)": 6.06, "r²SCAN-D4": 6.02, "B2GP-PLYP-D3(BJ)": 6.17}, {"member": "IrCp(CO)(SMe2) (L = SMe2, dimethyl sulfide)", "ωB97M-V": 6.57, "PBE0-D3(BJ)": 6.52, "r²SCAN-D4": 6.5, "B2GP-PLYP-D3(BJ)": 6.65}], "agreement": {"margin": 0.05, "all methods": {"on_each_member's_sign": {"agree": 15, "disagree": 0}, "on_each_pair's_order": {"agree": 99, "disagree": 1, "too_close_to_tell": 5}}, "PBE0-D3(BJ) against ωB97M-V": {"on_each_member's_sign": {"agree": 15, "disagree": 0}, "on_each_pair's_order": {"agree": 99, "disagree": 0, "too_close_to_tell": 6}, "mean_difference": -0.042, "mean_absolute_difference_as_percent_of_the_mean_size": 0.7, "mean_absolute_difference_in_changes_between_members_as_percent_of_their_mean_size": 4.9}, "r²SCAN-D4 against ωB97M-V": {"on_each_member's_sign": {"agree": 15, "disagree": 0}, "on_each_pair's_order": {"agree": 99, "disagree": 1, "too_close_to_tell": 5}, "mean_difference": -0.0773, "mean_absolute_difference_as_percent_of_the_mean_size": 1.3, "mean_absolute_difference_in_changes_between_members_as_percent_of_their_mean_size": 8.6}, "B2GP-PLYP-D3(BJ) against ωB97M-V": {"on_each_member's_sign": {"agree": 15, "disagree": 0}, "on_each_pair's_order": {"agree": 102, "disagree": 0, "too_close_to_tell": 3}, "mean_difference": 0.0633, "mean_absolute_difference_as_percent_of_the_mean_size": 0.9, "mean_absolute_difference_in_changes_between_members_as_percent_of_their_mean_size": 5.2}}}, {"quantity": "the adiabatic ionisation energy, in eV", "methods_and_checks": ["Single points in PySCF, in a triple-zeta basis with diffuse functions (quadruple zeta for CCSD(T)), on ωB97X-D3(BJ) structures, with a shared spin–orbit shift and, unless the value is vertical, zero-point energy. A member may never have been made. Each ion has the lowest form that any start reached. Other isomers weren't searched for, and may lie lower. The check that follows covers only the members that are marked as within it. On 23 measured adiabatic ionisation energies of transition metals' compounds (small oxides, carbonyls, Cp compounds and three monofluorides), ωB97M-V is off by a mean of 0.22 eV (2.9%), which passes the limit of 5% that was set beforehand, as do its trends."], "members": [{"member": "IrCp(C2H4)(CO) (L = C2H4, ethylene)", "ωB97M-V": 7.16, "PBE0-D3(BJ)": 7.21, "r²SCAN-D4": 7.22, "B2GP-PLYP-D3(BJ)": 7.32}, {"member": "IrCp(vtms)(CO) (L = vtms, vinyltrimethylsilane)", "ωB97M-V": 6.87, "PBE0-D3(BJ)": 6.89, "r²SCAN-D4": 6.88, "B2GP-PLYP-D3(BJ)": 7.03}, {"member": "IrCp(C2Me2)(CO) (L = C2Me2, 2-butyne)", "ωB97M-V": 6.78, "PBE0-D3(BJ)": 6.81, "r²SCAN-D4": 6.8, "B2GP-PLYP-D3(BJ)": 6.93}, {"member": "IrCp(CO)(N2) (L = N2, dinitrogen)", "ωB97M-V": 6.94, "PBE0-D3(BJ)": 7.09, "r²SCAN-D4": 7.18, "B2GP-PLYP-D3(BJ)": 7.18}, {"member": "IrCp(CO)(CNMe) (L = CNMe, methyl isocyanide)", "ωB97M-V": 6.45, "PBE0-D3(BJ)": 6.55, "r²SCAN-D4": 6.6, "B2GP-PLYP-D3(BJ)": 6.67}, {"member": "IrCp(CO)(PF3) (L = PF3, trifluorophosphine)", "ωB97M-V": 7.36, "PBE0-D3(BJ)": 7.38, "r²SCAN-D4": 7.38, "B2GP-PLYP-D3(BJ)": 7.52}, {"member": "IrCp(CO)(PH3) (L = PH3, phosphine)", "ωB97M-V": 6.64, "PBE0-D3(BJ)": 6.66, "r²SCAN-D4": 6.69, "B2GP-PLYP-D3(BJ)": 6.81}, {"member": "IrCp(CO)(PMe3) (L = PMe3, trimethylphosphine)", "ωB97M-V": 6.25, "PBE0-D3(BJ)": 6.24, "r²SCAN-D4": 6.27, "B2GP-PLYP-D3(BJ)": 6.44}, {"member": "IrCp(CO)(NH3) (L = NH3, ammine)", "ωB97M-V": 6.01, "PBE0-D3(BJ)": 6.02, "r²SCAN-D4": 6.04, "B2GP-PLYP-D3(BJ)": 6.16}, {"member": "IrCp(CO)(NMe3) (L = NMe3, trimethylamine)", "ωB97M-V": 5.87, "PBE0-D3(BJ)": 5.86, "r²SCAN-D4": 5.88, "B2GP-PLYP-D3(BJ)": 6.0}, {"member": "IrCp(CO)(py) (L = py, pyridine)", "ωB97M-V": 5.82, "PBE0-D3(BJ)": 5.88, "r²SCAN-D4": 5.95, "B2GP-PLYP-D3(BJ)": 6.01}, {"member": "IrCp(CO)(NCMe) (L = NCMe, acetonitrile)", "note": "IrCp(CO)(NCMe) has 1 further Ir–C contact at a bonding distance (2.06 Å). IrCp(CO)(NCMe)⁺ has 1 stretched or broken Ir–C bond (3.18 Å). So this value isn't comparable with an intact ion's.", "ωB97M-V": 6.1, "PBE0-D3(BJ)": 6.2, "r²SCAN-D4": 6.28, "B2GP-PLYP-D3(BJ)": 6.28}, {"member": "IrCp(CO)(OH2) (L = OH2, aqua)", "ωB97M-V": 6.16, "PBE0-D3(BJ)": 6.2, "r²SCAN-D4": 6.24, "B2GP-PLYP-D3(BJ)": 6.33}, {"member": "IrCp(CO)(thf) (L = thf, tetrahydrofuran)", "ωB97M-V": 5.82, "PBE0-D3(BJ)": 5.82, "r²SCAN-D4": 5.84, "B2GP-PLYP-D3(BJ)": 5.96}, {"member": "IrCp(CO)(SMe2) (L = SMe2, dimethyl sulfide)", "ωB97M-V": 6.27, "PBE0-D3(BJ)": 6.29, "r²SCAN-D4": 6.33, "B2GP-PLYP-D3(BJ)": 6.45}], "agreement": {"margin": 0.05, "all methods": {"on_each_member's_sign": {"agree": 15, "disagree": 0}, "on_each_pair's_order": {"agree": 96, "disagree": 0, "too_close_to_tell": 9}}, "PBE0-D3(BJ) against ωB97M-V": {"on_each_member's_sign": {"agree": 15, "disagree": 0}, "on_each_pair's_order": {"agree": 98, "disagree": 0, "too_close_to_tell": 7}, "mean_difference": 0.04, "mean_absolute_difference_as_percent_of_the_mean_size": 0.7, "mean_absolute_difference_in_changes_between_members_as_percent_of_their_mean_size": 8.5}, "r²SCAN-D4 against ωB97M-V": {"on_each_member's_sign": {"agree": 15, "disagree": 0}, "on_each_pair's_order": {"agree": 96, "disagree": 0, "too_close_to_tell": 9}, "mean_difference": 0.072, "mean_absolute_difference_as_percent_of_the_mean_size": 1.1, "mean_absolute_difference_in_changes_between_members_as_percent_of_their_mean_size": 13.0}, "B2GP-PLYP-D3(BJ) against ωB97M-V": {"on_each_member's_sign": {"agree": 15, "disagree": 0}, "on_each_pair's_order": {"agree": 100, "disagree": 0, "too_close_to_tell": 5}, "mean_difference": 0.173, "mean_absolute_difference_as_percent_of_the_mean_size": 2.7, "mean_absolute_difference_in_changes_between_members_as_percent_of_their_mean_size": 5.6}}}, {"quantity": "the adiabatic electron affinity, in eV", "methods_and_checks": ["Single points in PySCF, in a triple-zeta basis with diffuse functions (quadruple zeta for CCSD(T)), on ωB97X-D3(BJ) structures, with a shared spin–orbit shift and, unless the value is vertical, zero-point energy. A member may never have been made. Each ion has the lowest form that any start reached. Other isomers weren't searched for, and may lie lower. The check that follows covers only the members that are marked as within it. On 36 measured adiabatic electron affinities of transition metals' compounds (mostly oxides and carbonyls, with only two halides), ωB97M-V is off by a mean of 0.20 eV (9.8%), which passes the limit of 12% that was set beforehand, as do its trends."], "members": [{"member": "IrCp(C2H4)(CO) (L = C2H4, ethylene)", "note": "In ωB97M-V the anion lies above the neutral and a free electron, so it's at best metastable. The methods disagree on the form of IrCp(C2H4)(CO)⁻: another is lower in PBE0-D3(BJ), r²SCAN-D4 and B2GP-PLYP-D3(BJ), by up to 0.19 eV.", "ωB97M-V": -0.41, "PBE0-D3(BJ)": -0.34, "r²SCAN-D4": -0.22, "B2GP-PLYP-D3(BJ)": -0.45}, {"member": "IrCp(vtms)(CO) (L = vtms, vinyltrimethylsilane)", "note": "In ωB97M-V the anion lies above the neutral and a free electron, so it's at best metastable.", "ωB97M-V": -0.1, "PBE0-D3(BJ)": 0.05, "r²SCAN-D4": 0.26, "B2GP-PLYP-D3(BJ)": 0.06}, {"member": "IrCp(C2Me2)(CO) (L = C2Me2, 2-butyne)", "note": "IrCp(C2Me2)(CO)⁻ has 2 stretched or broken Ir–C bonds (3.11, 3.45 Å). So this value isn't comparable with an intact ion's.", "ωB97M-V": 0.12, "PBE0-D3(BJ)": 0.25, "r²SCAN-D4": 0.47, "B2GP-PLYP-D3(BJ)": 0.14}, {"member": "IrCp(CO)(N2) (L = N2, dinitrogen)", "note": "IrCp(CO)(N2)⁻ has 1 stretched or broken Ir–N bond (4.06 Å). Without the long bond, its pieces are C6H5IrO (Hirshfeld charge -0.98) and N2 (Hirshfeld charge -0.02). So this value isn't comparable with an intact ion's.", "ωB97M-V": 0.32, "PBE0-D3(BJ)": 0.13, "r²SCAN-D4": 0.15, "B2GP-PLYP-D3(BJ)": 0.23}, {"member": "IrCp(CO)(CNMe) (L = CNMe, methyl isocyanide)", "note": "In ωB97M-V the anion lies above the neutral and a free electron, so it's at best metastable.", "ωB97M-V": -0.17, "PBE0-D3(BJ)": -0.05, "r²SCAN-D4": 0.16, "B2GP-PLYP-D3(BJ)": -0.1}, {"member": "IrCp(CO)(PF3) (L = PF3, trifluorophosphine)", "ωB97M-V": 0.33, "PBE0-D3(BJ)": 0.43, "r²SCAN-D4": 0.61, "B2GP-PLYP-D3(BJ)": 0.48}, {"member": "IrCp(CO)(PH3) (L = PH3, phosphine)", "note": "In ωB97M-V the anion lies above the neutral and a free electron, so it's at best metastable.", "ωB97M-V": -0.2, "PBE0-D3(BJ)": -0.07, "r²SCAN-D4": 0.13, "B2GP-PLYP-D3(BJ)": -0.03}, {"member": "IrCp(CO)(PMe3) (L = PMe3, trimethylphosphine)", "note": "In ωB97M-V the anion lies above the neutral and a free electron, so it's at best metastable.", "ωB97M-V": -0.53, "PBE0-D3(BJ)": -0.41, "r²SCAN-D4": -0.21, "B2GP-PLYP-D3(BJ)": -0.36}, {"member": "IrCp(CO)(NH3) (L = NH3, ammine)", "note": "IrCp(CO)(NH3)⁻ has 1 stretched or broken Ir–N bond (3.73 Å). Without the long bond, its pieces are C6H5IrO (Hirshfeld charge -0.92) and NH3 (Hirshfeld charge -0.08). So this value isn't comparable with an intact ion's.", "ωB97M-V": 0.33, "PBE0-D3(BJ)": 0.37, "r²SCAN-D4": 0.52, "B2GP-PLYP-D3(BJ)": 0.4}, {"member": "IrCp(CO)(NMe3) (L = NMe3, trimethylamine)", "note": "IrCp(CO)(NMe3)⁻ has 1 stretched or broken Ir–N bond (4.25 Å). Without the long bond, its pieces are C6H5IrO (Hirshfeld charge -0.90) and C3H9N (Hirshfeld charge -0.10). So this value isn't comparable with an intact ion's.", "ωB97M-V": 0.1, "PBE0-D3(BJ)": 0.21, "r²SCAN-D4": 0.3, "B2GP-PLYP-D3(BJ)": 0.09}, {"member": "IrCp(CO)(py) (L = py, pyridine)", "ωB97M-V": 0.48, "PBE0-D3(BJ)": 0.53, "r²SCAN-D4": 0.56, "B2GP-PLYP-D3(BJ)": 0.4}, {"member": "IrCp(CO)(NCMe) (L = NCMe, acetonitrile)", "note": "IrCp(CO)(NCMe) has 1 further Ir–C contact at a bonding distance (2.06 Å). IrCp(CO)(NCMe)⁻ has 1 stretched or broken Ir–N bond (3.16 Å), 1 stretched or broken C–C bond (3.12 Å) and 1 new C–C contact at a bonding distance (1.53 Å). So this value isn't comparable with an intact ion's. That form came from a start with a ligand already split, which anions with most other ligands didn't have.", "ωB97M-V": 1.26, "PBE0-D3(BJ)": 1.11, "r²SCAN-D4": 1.13, "B2GP-PLYP-D3(BJ)": 0.93}, {"member": "IrCp(CO)(OH2) (L = OH2, aqua)", "note": "IrCp(CO)(OH2)⁻ has 1 stretched or broken Ir–O bond (3.46 Å). Without the long bond, its pieces are C6H5IrO (Hirshfeld charge -0.87) and OH2 (Hirshfeld charge -0.13). So this value isn't comparable with an intact ion's.", "ωB97M-V": 1.22, "PBE0-D3(BJ)": 1.32, "r²SCAN-D4": 1.42, "B2GP-PLYP-D3(BJ)": 1.35}, {"member": "IrCp(CO)(thf) (L = thf, tetrahydrofuran)", "note": "IrCp(CO)(thf)⁻ has 1 stretched or broken Ir–O bond (4.88 Å). Without the long bond, its pieces are C6H5IrO (Hirshfeld charge -0.88) and C4H8O (Hirshfeld charge -0.13). So this value isn't comparable with an intact ion's.", "ωB97M-V": 0.78, "PBE0-D3(BJ)": 0.87, "r²SCAN-D4": 0.95, "B2GP-PLYP-D3(BJ)": 0.82}, {"member": "IrCp(CO)(SMe2) (L = SMe2, dimethyl sulfide)", "note": "IrCp(CO)(SMe2)⁻ has 1 stretched or broken C–S bond (3.10 Å) and 1 new C–C contact at a bonding distance (1.53 Å). So this value isn't comparable with an intact ion's. That form came from a start with a ligand already split, which anions with most other ligands didn't have.", "ωB97M-V": 0.74, "PBE0-D3(BJ)": 0.7, "r²SCAN-D4": 0.76, "B2GP-PLYP-D3(BJ)": 0.41}], "agreement": {"margin": 0.05, "all methods": {"on_each_member's_sign": {"agree": 12, "disagree": 3}, "on_each_pair's_order": {"agree": 85, "disagree": 6, "too_close_to_tell": 14}}, "PBE0-D3(BJ) against ωB97M-V": {"on_each_member's_sign": {"agree": 13, "disagree": 0, "too_close_to_tell": 2}, "on_each_pair's_order": {"agree": 96, "disagree": 2, "too_close_to_tell": 7}, "mean_difference": 0.0553, "mean_absolute_difference_as_percent_of_the_mean_size": 22.4, "mean_absolute_difference_in_changes_between_members_as_percent_of_their_mean_size": 16.6}, "r²SCAN-D4 against ωB97M-V": {"on_each_member's_sign": {"agree": 12, "disagree": 3}, "on_each_pair's_order": {"agree": 88, "disagree": 3, "too_close_to_tell": 14}, "mean_difference": 0.181, "mean_absolute_difference_as_percent_of_the_mean_size": 46.8, "mean_absolute_difference_in_changes_between_members_as_percent_of_their_mean_size": 29.4}, "B2GP-PLYP-D3(BJ) against ωB97M-V": {"on_each_member's_sign": {"agree": 13, "disagree": 1, "too_close_to_tell": 1}, "on_each_pair's_order": {"agree": 91, "disagree": 3, "too_close_to_tell": 11}, "mean_difference": 0.00667, "mean_absolute_difference_as_percent_of_the_mean_size": 26.2, "mean_absolute_difference_in_changes_between_members_as_percent_of_their_mean_size": 28.2}}}, {"quantity": "the peak of the total cross section for ionisation by electrons, in Å²", "methods_and_checks": ["The binary-encounter-Bethe (BEB) model, on PySCF's Hartree–Fock orbitals with its threshold moved to DFT's ionisation energy, or on G₀W₀'s levels from ωB97X-D3(BJ). Both have core potentials beyond Ne. On 1 measured peak cross section of a transition metal's compound, BEB on Hartree–Fock's levels is off by 0.30 Å² (2.0%), but that is too few to judge."], "members": [{"member": "IrCp(C2H4)(CO) (L = C2H4, ethylene)", "BEB on Hartree–Fock's levels": 23.9, "BEB on G₀W₀'s levels": 28.2}, {"member": "IrCp(vtms)(CO) (L = vtms, vinyltrimethylsilane)", "BEB on Hartree–Fock's levels": 35.1, "BEB on G₀W₀'s levels": 41.4}, {"member": "IrCp(C2Me2)(CO) (L = C2Me2, 2-butyne)", "BEB on Hartree–Fock's levels": 28.7, "BEB on G₀W₀'s levels": 33.8}, {"member": "IrCp(CO)(N2) (L = N2, dinitrogen)", "BEB on Hartree–Fock's levels": 21.4, "BEB on G₀W₀'s levels": 25.2}, {"member": "IrCp(CO)(CNMe) (L = CNMe, methyl isocyanide)", "BEB on Hartree–Fock's levels": 25.5, "BEB on G₀W₀'s levels": 30.3}, {"member": "IrCp(CO)(PF3) (L = PF3, trifluorophosphine)", "BEB on Hartree–Fock's levels": 22.7, "BEB on G₀W₀'s levels": 27.1}, {"member": "IrCp(CO)(PH3) (L = PH3, phosphine)", "BEB on Hartree–Fock's levels": 23.7, "BEB on G₀W₀'s levels": 28.1}, {"member": "IrCp(CO)(PMe3) (L = PMe3, trimethylphosphine)", "BEB on Hartree–Fock's levels": 31.6, "BEB on G₀W₀'s levels": 37.4}, {"member": "IrCp(CO)(NH3) (L = NH3, ammine)", "BEB on Hartree–Fock's levels": 23.6, "BEB on G₀W₀'s levels": 28.1}, {"member": "IrCp(CO)(NMe3) (L = NMe3, trimethylamine)", "BEB on Hartree–Fock's levels": 30.7, "BEB on G₀W₀'s levels": 36.4}, {"member": "IrCp(CO)(py) (L = py, pyridine)", "BEB on Hartree–Fock's levels": 32.2, "BEB on G₀W₀'s levels": 38.3}, {"member": "IrCp(CO)(NCMe) (L = NCMe, acetonitrile)", "note": "IrCp(CO)(NCMe) has 1 further Ir–C contact at a bonding distance (2.06 Å).", "BEB on Hartree–Fock's levels": 24.5, "BEB on G₀W₀'s levels": 29.0}, {"member": "IrCp(CO)(OH2) (L = OH2, aqua)", "BEB on Hartree–Fock's levels": 22.5, "BEB on G₀W₀'s levels": 26.8}, {"member": "IrCp(CO)(thf) (L = thf, tetrahydrofuran)", "BEB on Hartree–Fock's levels": 31.4, "BEB on G₀W₀'s levels": 37.3}, {"member": "IrCp(CO)(SMe2) (L = SMe2, dimethyl sulfide)", "BEB on Hartree–Fock's levels": 29.0, "BEB on G₀W₀'s levels": 34.4}], "agreement": {"BEB on G₀W₀'s levels against BEB on Hartree–Fock's levels": {"on_each_member's_sign": {"agree": 15, "disagree": 0}, "on_each_pair's_order": {"agree": 104, "disagree": 0, "too_close_to_tell": 1}, "mean_difference": 5.02, "mean_absolute_difference_as_percent_of_the_mean_size": 18.5, "mean_absolute_difference_in_changes_between_members_as_percent_of_their_mean_size": 18.2}}}, {"quantity": "the mean static electronic polarisability, in Å³", "methods_and_checks": ["ωB97M-V without its VV10 term, in PySCF, with all electrons in x2c-TZVPPall and diffuse functions. The polarisability is the electronic part alone, from the dipole in small static fields. The check that follows covers only the members that are marked as within it. On 16 measured polarisabilities (of hydrides, halides, three metallocenes and OsO4), ωB97M-V is off by a mean of 0.31 Å³ (3.6%), which passes the limit of 6% that was set beforehand, as do its trends."], "members": [{"member": "IrCp(C2H4)(CO) (L = C2H4, ethylene)", "ωB97M-V": 18.7}, {"member": "IrCp(vtms)(CO) (L = vtms, vinyltrimethylsilane)", "ωB97M-V": 27.7}, {"member": "IrCp(C2Me2)(CO) (L = C2Me2, 2-butyne)", "ωB97M-V": 22.4}, {"member": "IrCp(CO)(N2) (L = N2, dinitrogen)", "ωB97M-V": 17.9}, {"member": "IrCp(CO)(CNMe) (L = CNMe, methyl isocyanide)", "ωB97M-V": 21.1}, {"member": "IrCp(CO)(PF3) (L = PF3, trifluorophosphine)", "ωB97M-V": 18.5}, {"member": "IrCp(CO)(PH3) (L = PH3, phosphine)", "ωB97M-V": 19.4}, {"member": "IrCp(CO)(PMe3) (L = PMe3, trimethylphosphine)", "ωB97M-V": 24.7}, {"member": "IrCp(CO)(NH3) (L = NH3, ammine)", "ωB97M-V": 17.3}, {"member": "IrCp(CO)(NMe3) (L = NMe3, trimethylamine)", "ωB97M-V": 22.3}, {"member": "IrCp(CO)(py) (L = py, pyridine)", "ωB97M-V": 26.1}, {"member": "IrCp(CO)(NCMe) (L = NCMe, acetonitrile)", "note": "IrCp(CO)(NCMe) has 1 further Ir–C contact at a bonding distance (2.06 Å).", "ωB97M-V": 19.8}, {"member": "IrCp(CO)(OH2) (L = OH2, aqua)", "ωB97M-V": 16.8}, {"member": "IrCp(CO)(thf) (L = thf, tetrahydrofuran)", "ωB97M-V": 23.0}, {"member": "IrCp(CO)(SMe2) (L = SMe2, dimethyl sulfide)", "ωB97M-V": 22.8}]}]}